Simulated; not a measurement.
{"formula": "Ti4Ni3Pd2", "space_group": "C2/m", "property": "electric field gradients and quadrupole couplings", "method": {"name": "r²SCAN", "program": "our DFT code", "known_error": "In our tests on 74 crystals, none a known magnet or with a U, 83 quadrupole couplings lay typically 10% from the measured ones, but small ones can be far off, and in four salts with nearly degenerate d orbitals Fe's Mössbauer splittings were mostly 1.6 to 3 times too large."}, "notes": ["The gradients are for atoms at rest. Vzz is the tensor's principal value of largest size. A coupling is the size of eQVzz/h, for the isotope's tabulated quadrupole moment Q (Stone, IAEA, INDC(NDS)-0833, 2021). A site's number counts its element's sites in the structure's order.", "The gradient at Pd is what is left of large parts that cancel. In our repeats of gradients over 0.3 × 10²¹ V/m² that passed our other checks, our DFT code's and VASP's sizes differed by over a quarter at 3 of 36 sites of Pd and 12 of 55 of Pt.", "The gradients are those of the magnetic state, whose order, uneven filling of the orbitals or slight distortion can give a site a gradient or an asymmetry that the structure's symmetry forbids. Where it makes a site's atoms differ, the largest is given. An NQR line leaves out the hyperfine field of that order, which would split it.", "The remaining notes are on the crystal's structure and ground state.", "r²SCAN can give a metal moments that are too large, or that the real one lacks, and can choose the wrong order."], "caution": "Some of these results are doubtful; see the notes after them.", "values": {"sites": {"Ti1": {"Vzz_1e21_V_per_m2": 0.95, "asymmetry": 0.29, "Vzz_axis": "towards a neighbouring Ni", "isotope": "49Ti", "quadrupole_coupling_size_MHz": 5.67, "highest_NQR_line_MHz": 1.2}, "Ti2": {"Vzz_1e21_V_per_m2": 0.99, "asymmetry": 0.45, "Vzz_axis": "at 84° to its shortest bond (to Ni)", "isotope": "49Ti", "quadrupole_coupling_size_MHz": 5.93, "highest_NQR_line_MHz": 1.25}, "Ni1": {"Vzz_1e21_V_per_m2": 1.39, "asymmetry": 0.34, "isotope": "61Ni", "quadrupole_coupling_size_MHz": 5.43, "highest_NQR_line_MHz": 2.77}, "Ni2": {"Vzz_1e21_V_per_m2": -1.49, "asymmetry": 0.61, "isotope": "61Ni", "quadrupole_coupling_size_MHz": 5.85, "highest_NQR_line_MHz": 3.1}, "Pd": {"Vzz_1e21_V_per_m2": -6.27, "asymmetry": 0.88, "isotope": "105Pd", "quadrupole_coupling_size_MHz": 100, "highest_NQR_line_MHz": 27.0}}}, "structure": {"cell": {"a": 8.42, "b": 3.809, "c": 8.146, "beta": 107.18}, "sites": [["Ti", "4i", 0.0305, 0, 0.3459], ["Ti", "4i", 0.3393, 0, 0.1094], ["Ni", "2a", 0, 0, 0], ["Ni", "4i", 0.3437, 0, 0.4458], ["Pd", "4i", 0.3205, 0, 0.7724]], "relaxed_in": "r²SCAN", "starting_structure": "a calculated one from the Alexandria database"}, "ground_state": {"method": "r²SCAN", "program": "our DFT code", "energy_above_hull_meV_per_atom": 93, "magnetic_order": "ferromagnetic", "kind_of_order_is_decided_in_this_method": false}, "notes_on_the_results": {"notes": ["The gradient at Ni1 and Ni2 is less sure than the known error says. In our repeats of gradients over 0.3 × 10²¹ V/m² that passed our other checks, our DFT code's and VASP's sizes differed by over a quarter at 17 of 48 sites of Ni and 12 of 44 of Ir, against 4% of all others.", "At Ni1, Ni2 and Pd, a coarser mesh of k-points may change the gradient by up to a quarter, or by 0.04 × 10²¹ V/m² where it is small.", "Where the asymmetry is near 1, Vzz's sign and axis say little.", "The remaining notes are on the crystal's structure and ground state.", "The magnetic order is undecided, since the lowest states are too close to rank with confidence."]}, "run_times": {"this_property": ["Our DFT code, r²SCAN single point with electric field gradients, 2 runs (9 atoms, spin-polarised): 90 s (1,600 k-points) and 5.7 min (3,456 k-points) on 16 vCPUs."]}}